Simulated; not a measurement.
{"material": "In₀.₆₂₅Al₀.₃₇₅As/MgSe on Zn₀.₄₃₇₅Cd₀.₅₆₂₅Se(110)", "family": "junctions between semiconductors of different families", "design": {"substrate": "Zn0.4375Cd0.5625Se", "face": "110", "first": "In0.625Al0.375As", "second": "MgSe"}, "junction": "In₀.₆₂₅Al₀.₃₇₅As/MgSe on Zn₀.₄₃₇₅Cd₀.₅₆₂₅Se(110)", "substrate": "Zn0.4375Cd0.5625Se", "face": "110", "method": "VASP. Each layer is strained to the substrate's lattice and relaxed in r²SCAN+rVV10. Its band edges are HSE06's, plus the shift that spin–orbit coupling gives the valence edge in r²SCAN. A superlattice of the two, relaxed in r²SCAN, lines them up. An alloy's conduction edge is the centre of its lowest unfolded valley. Its valence edge comes from the centre of its cell's three top levels, split again by the standard three-band formula, with its parents' calculated splitting under this strain and the cell's own strength of spin–orbit coupling.", "check_against_measurements": {"summary": "Against 14 measured junctions between families, the barrier for holes missed by 0.38 eV on average and by up to 0.75. Ten have germanium or its tin alloy as one side, six of them from one laboratory, and all ten steps came out too large in size. Only two join a III–V to a II–VI, and both came out about 0.2 eV too small. The other two, with silicon and copper chloride, came out 0.6 eV too small, and silicon-rich layers were left out of these rules after that was seen. Ten were measured on (001), where the offset depends on the interface's make-up, and all were calculated on (110). Barriers for electrons missed by 0.34 on average, their changes were no better than predicting none, and the gaps weren't scored.", "properties": {"barrier for holes": {"bar": "missed, with values 0.38 eV off on average against a bar of 0.34, though its error in a change is 0.17 where predicting no change has 0.49", "least_change_taken_as_resolved": "0.65 eV"}}, "failed": {"barrier for electrons": "an error in a change of 0.34 eV, against a bar of 0.17 and 0.33 for predicting no change"}}, "limits": "The atoms are at rest and the interfaces abrupt. Each layer is taken as coherent and uniform, whether or not it could be grown so. This method's gaps are mostly too small, by up to about 0.3 eV in cubic III–V compounds, 0.5 in cubic II–VI ones and 0.9 in ZnO, so it can close a narrow gap that is really open. Real interfaces between families mix and dope each other, which is left out. Against the centre of the top levels in cells of 256 atoms, in r²SCAN without spin–orbit coupling, an alloy's valence edge was mostly within 0.04 eV, but up to 0.12 too low in alloys of very unlike anions, whose highest, partly localised level lay up to 0.18 above it. The small cell also mixes the valleys, so the conduction edge can lie 0.3 eV above the cell's lowest level, and is then uncertain by about 0.1.", "definition": "A barrier is the step in energy that a carrier meets in passing from the first layer into the second, as the mean of the superlattice's two interfaces. For electrons it is the second layer's conduction edge less the first's, and for holes the first layer's valence edge less the second's.", "barriers_eV": {"HSE06": {"electrons": 0.597, "holes": 1.814}, "HSE06 with spin–orbit coupling": {"electrons": 0.597, "holes": 1.796}}, "alignment_as_calculated": "of type I, with both carriers in the first layer, though its smaller barrier is near enough to zero for the method's error to change the type", "first_layer": {"material": "In0.625Al0.375As", "cell": "one special quasirandom structure of 32 atoms", "unstrained_a_by_Vegards_law_A": 5.928, "mean_strain_in_plane_percent": -0.29, "strain_along_growth_axis_percent": 0.05, "mean_tensile_stress_in_plane_GPa": -0.2, "mean_bond_lengths_A": {"Al–As": 2.473, "In–As": 2.62}, "band_gap_eV": {"HSE06": 1.244, "HSE06 with spin–orbit coupling": 1.144}, "HSE06_valleys_above_conduction_edge_eV": {"Γ": [0.0], "L": [0.76, 0.76, 0.71, 0.71], "X": [0.86, 0.86, 0.81], "Δ": [0.94, 0.94, 0.88]}, "splitting_of_top_two_valence_bands_from_its_parents_under_this_strain_eV": 0.023, "small_cells_own_highest_level_above_the_valence_edge_eV": 0.027, "structure_before_relaxing": {"cell_A": [[8.359, 0.0, 0.0], [0.0, 11.822, 0.0], [0.0, 0.0, 8.398]], "symbols": ["In", "As", "In", "As", "In", "As", "In", "As", "In", "As", "In", "As", "Al", "As", "Al", "As", "In", "As", "In", "As", "Al", "As", "In", "As", "Al", "As", "In", "As", "Al", "As", "Al", "As"], "positions_A": [[0.0, 0.0, 1.05], [0.0, 1.478, 3.149], [2.09, 2.956, 3.149], [2.09, 4.433, 1.05], [0.0, 0.0, 5.249], [0.0, 1.478, 7.348], [2.09, 2.956, 7.348], [2.09, 4.433, 5.249], [0.0, 5.911, 1.05], [0.0, 7.389, 3.149], [2.09, 8.866, 3.149], [2.09, 10.344, 1.05], [0.0, 5.911, 5.249], [0.0, 7.389, 7.348], [2.09, 8.866, 7.348], [2.09, 10.344, 5.249], [4.18, 0.0, 1.05], [4.18, 1.478, 3.149], [6.27, 2.956, 3.149], [6.27, 4.433, 1.05], [4.18, 0.0, 5.249], [4.18, 1.478, 7.348], [6.27, 2.956, 7.348], [6.27, 4.433, 5.249], [4.18, 5.911, 1.05], [4.18, 7.389, 3.149], [6.27, 8.866, 3.149], [6.27, 10.344, 1.05], [4.18, 5.911, 5.249], [4.18, 7.389, 7.348], [6.27, 8.866, 7.348], [6.27, 10.344, 5.249]]}, "structure_after_relaxing": {"cell_A": [[8.359, 0.0, 0.0], [0.0, 11.822, 0.0], [0.0, 0.0, 8.388]], "symbols": ["In", "As", "In", "As", "In", "As", "In", "As", "In", "As", "In", "As", "Al", "As", "Al", "As", "In", "As", "In", "As", "Al", "As", "In", "As", "Al", "As", "In", "As", "Al", "As", "Al", "As"], "positions_A": [[0.0, -0.054, 1.018], [-0.0, 1.475, 3.146], [2.127, 3.005, 3.186], [2.2, 4.523, 1.042], [-0.0, -0.053, 5.274], [0.0, 1.53, 7.341], [2.128, 3.018, 7.304], [2.09, 4.639, 5.254], [0.0, 5.968, 1.005], [-0.0, 7.326, 3.249], [2.128, 8.82, 3.182], [2.09, 10.198, 0.95], [-0.0, 5.973, 5.275], [-0.0, 7.497, 7.223], [2.122, 8.815, 7.306], [2.199, 10.314, 5.346], [4.18, -0.054, 1.019], [4.18, 1.359, 3.255], [6.233, 3.005, 3.186], [6.16, 4.523, 1.042], [4.18, -0.054, 5.275], [4.18, 1.411, 7.229], [6.231, 3.018, 7.304], [6.269, 4.639, 5.254], [4.18, 5.959, 1.014], [4.18, 7.211, 3.142], [6.232, 8.82, 3.182], [6.27, 10.198, 0.95], [4.18, 5.966, 5.272], [4.18, 7.385, 7.335], [6.237, 8.815, 7.306], [6.161, 10.314, 5.346]]}}, "second_layer": {"material": "MgSe", "cell": "four atoms", "unstrained_a_by_Vegards_law_A": 5.934, "mean_strain_in_plane_percent": -0.39, "strain_along_growth_axis_percent": 0.28, "mean_tensile_stress_in_plane_GPa": -0.3, "mean_bond_lengths_A": {"Mg–Se": 2.565}, "band_gap_eV": {"HSE06": 3.656, "HSE06 with spin–orbit coupling": 3.538}, "HSE06_valleys_above_conduction_edge_eV": {"Γ": [-0.0], "X": [0.64, 0.64, 0.63], "Δ": [0.83, 0.83, 0.82], "L": [1.63, 1.63, 1.6, 1.6]}, "r2SCAN_splitting_of_top_two_valence_bands_eV": 0.02, "structure_before_relaxing": {"cell_A": [[4.18, 0.0, 0.0], [0.0, 5.911, 0.0], [0.0, 0.0, 4.206]], "symbols": ["Mg", "Se", "Mg", "Se"], "positions_A": [[0.0, 0.0, 1.051], [0.0, 1.478, 3.154], [2.09, 2.956, 3.154], [2.09, 4.433, 1.051]]}, "structure_after_relaxing": {"cell_A": [[4.18, 0.0, 0.0], [0.0, 5.911, 0.0], [0.0, 0.0, 4.208]], "symbols": ["Mg", "Se", "Mg", "Se"], "positions_A": [[-0.0, 0.002, 1.052], [0.0, 1.476, 3.156], [2.09, 2.957, 3.156], [2.09, 4.431, 1.052]]}}, "superlattice_before_relaxing": {"cell_A": [[8.359, 0.0, 0.0], [0.0, 11.822, 0.0], [0.0, 0.0, 33.607]], "symbols": ["In", "As", "In", "As", "In", "As", "In", "As", "In", "As", "In", "As", "Al", "As", "Al", "As", "In", "As", "In", "As", "Al", "As", "In", "As", "Al", "As", "In", "As", "Al", "As", "Al", "As", "In", "As", "In", "As", "In", "As", "In", "As", "In", "As", "In", "As", "Al", "As", "Al", "As", "In", "As", "In", "As", "Al", "As", "In", "As", "Al", "As", "In", "As", "Al", "As", "Al", "As", "Mg", "Se", "Mg", "Se", "Mg", "Se", "Mg", "Se", "Mg", "Se", "Mg", "Se", "Mg", "Se", "Mg", "Se", "Mg", "Se", "Mg", "Se", "Mg", "Se", "Mg", "Se", "Mg", "Se", "Mg", "Se", "Mg", "Se", "Mg", "Se", "Mg", "Se", "Mg", "Se", "Mg", "Se", "Mg", "Se", "Mg", "Se", "Mg", "Se", "Mg", "Se", "Mg", "Se", "Mg", "Se", "Mg", "Se", "Mg", "Se", "Mg", "Se", "Mg", "Se", "Mg", "Se", "Mg", "Se", "Mg", "Se"], "positions_A": [[0.0, 11.768, 1.018], [8.359, 1.475, 3.146], [2.127, 3.005, 3.186], [2.2, 4.523, 1.042], [0.0, 11.769, 5.274], [0.0, 1.53, 7.341], [2.128, 3.018, 7.304], [2.09, 4.639, 5.254], [0.0, 5.968, 1.005], [0.0, 7.326, 3.249], [2.128, 8.82, 3.182], [2.09, 10.198, 0.95], [8.359, 5.973, 5.275], [0.0, 7.497, 7.223], [2.122, 8.815, 7.306], [2.199, 10.314, 5.346], [4.18, 11.768, 1.019], [4.18, 1.359, 3.255], [6.233, 3.005, 3.186], [6.16, 4.523, 1.042], [4.18, 11.768, 5.275], [4.18, 1.411, 7.229], [6.231, 3.018, 7.304], [6.269, 4.639, 5.254], [4.18, 5.959, 1.014], [4.18, 7.211, 3.142], [6.232, 8.82, 3.182], [6.27, 10.198, 0.95], [4.18, 5.966, 5.272], [4.18, 7.385, 7.335], [6.237, 8.815, 7.306], [6.161, 10.314, 5.346], [0.0, 11.768, 9.406], [8.359, 1.475, 11.534], [2.127, 3.005, 11.573], [2.2, 4.523, 9.43], [0.0, 11.769, 13.662], [0.0, 1.53, 15.729], [2.128, 3.018, 15.692], [2.09, 4.639, 13.642], [0.0, 5.968, 9.393], [0.0, 7.326, 11.637], [2.128, 8.82, 11.57], [2.09, 10.198, 9.338], [8.359, 5.973, 13.663], [0.0, 7.497, 15.611], [2.122, 8.815, 15.694], [2.199, 10.314, 13.734], [4.18, 11.768, 9.407], [4.18, 1.359, 11.643], [6.233, 3.005, 11.573], [6.16, 4.523, 9.43], [4.18, 11.768, 13.663], [4.18, 1.411, 15.617], [6.231, 3.018, 15.692], [6.269, 4.639, 13.642], [4.18, 5.959, 9.402], [4.18, 7.211, 11.53], [6.232, 8.82, 11.57], [6.27, 10.198, 9.338], [4.18, 5.966, 13.66], [4.18, 7.385, 15.723], [6.237, 8.815, 15.694], [6.161, 10.314, 13.734], [0.0, 0.002, 17.828], [0.0, 1.476, 19.932], [2.09, 2.957, 19.932], [2.09, 4.431, 17.828], [0.0, 0.002, 22.036], [0.0, 1.476, 24.14], [2.09, 2.957, 24.14], [2.09, 4.431, 22.036], [0.0, 0.002, 26.244], [0.0, 1.476, 28.348], [2.09, 2.957, 28.347], [2.09, 4.431, 26.244], [0.0, 0.002, 30.451], [0.0, 1.476, 32.555], [2.09, 2.957, 32.555], [2.09, 4.431, 30.451], [0.0, 5.913, 17.828], [0.0, 7.387, 19.932], [2.09, 8.868, 19.932], [2.09, 10.342, 17.828], [0.0, 5.913, 22.036], [0.0, 7.387, 24.14], [2.09, 8.868, 24.14], [2.09, 10.342, 22.036], [0.0, 5.913, 26.244], [0.0, 7.387, 28.348], [2.09, 8.868, 28.347], [2.09, 10.342, 26.244], [0.0, 5.913, 30.451], [0.0, 7.387, 32.555], [2.09, 8.868, 32.555], [2.09, 10.342, 30.451], [4.18, 0.002, 17.828], [4.18, 1.476, 19.932], [6.27, 2.957, 19.932], [6.27, 4.431, 17.828], [4.18, 0.002, 22.036], [4.18, 1.476, 24.14], [6.27, 2.957, 24.14], [6.27, 4.431, 22.036], [4.18, 0.002, 26.244], [4.18, 1.476, 28.348], [6.27, 2.957, 28.347], [6.27, 4.431, 26.244], [4.18, 0.002, 30.451], [4.18, 1.476, 32.555], [6.27, 2.957, 32.555], [6.27, 4.431, 30.451], [4.18, 5.913, 17.828], [4.18, 7.387, 19.932], [6.27, 8.868, 19.932], [6.27, 10.342, 17.828], [4.18, 5.913, 22.036], [4.18, 7.387, 24.14], [6.27, 8.868, 24.14], [6.27, 10.342, 22.036], [4.18, 5.913, 26.244], [4.18, 7.387, 28.348], [6.27, 8.868, 28.347], [6.27, 10.342, 26.244], [4.18, 5.913, 30.451], [4.18, 7.387, 32.555], [6.27, 8.868, 32.555], [6.27, 10.342, 30.451]]}, "superlattice_after_relaxing": {"cell_A": [[8.359, 0.0, 0.0], [0.0, 11.822, 0.0], [0.0, 0.0, 33.607]], "symbols": ["In", "As", "In", "As", "In", "As", "In", "As", "In", "As", "In", "As", "Al", "As", "Al", "As", "In", "As", "In", "As", "Al", "As", "In", "As", "Al", "As", "In", "As", "Al", "As", "Al", "As", "In", "As", "In", "As", "In", "As", "In", "As", "In", "As", "In", "As", "Al", "As", "Al", "As", "In", "As", "In", "As", "Al", "As", "In", "As", "Al", "As", "In", "As", "Al", "As", "Al", "As", "Mg", "Se", "Mg", "Se", "Mg", "Se", "Mg", "Se", "Mg", "Se", "Mg", "Se", "Mg", "Se", "Mg", "Se", "Mg", "Se", "Mg", "Se", "Mg", "Se", "Mg", "Se", "Mg", "Se", "Mg", "Se", "Mg", "Se", "Mg", "Se", "Mg", "Se", "Mg", "Se", "Mg", "Se", "Mg", "Se", "Mg", "Se", "Mg", "Se", "Mg", "Se", "Mg", "Se", "Mg", "Se", "Mg", "Se", "Mg", "Se", "Mg", "Se", "Mg", "Se", "Mg", "Se", "Mg", "Se", "Mg", "Se"], "positions_A": [[-0.0, 11.828, 1.128], [8.359, 1.612, 3.177], [2.131, 3.133, 3.188], [2.211, 4.478, 0.943], [0.0, 11.856, 5.28], [0.0, 1.615, 7.355], [2.126, 3.11, 7.322], [2.09, 4.744, 5.275], [-0.0, 5.86, 1.14], [-0.0, 7.414, 3.25], [2.13, 8.922, 3.19], [2.089, 10.31, 0.978], [8.359, 6.08, 5.297], [-0.0, 7.594, 7.252], [2.121, 8.911, 7.342], [2.2, 10.395, 5.373], [4.18, 11.818, 1.173], [4.18, 1.493, 3.326], [6.228, 3.133, 3.188], [6.148, 4.478, 0.943], [4.18, 11.856, 5.312], [4.18, 1.501, 7.264], [6.233, 3.11, 7.322], [6.27, 4.744, 5.275], [4.18, 5.901, 1.103], [4.18, 7.291, 3.141], [6.229, 8.922, 3.19], [6.271, 10.31, 0.978], [4.18, 6.071, 5.287], [4.18, 7.484, 7.353], [6.239, 8.911, 7.342], [6.16, 10.395, 5.373], [0.0, 11.865, 9.435], [8.359, 1.58, 11.564], [2.127, 3.109, 11.612], [2.201, 4.614, 9.455], [0.0, 11.895, 13.708], [0.0, 1.517, 15.875], [2.104, 2.999, 15.654], [2.089, 4.732, 13.701], [-0.0, 6.057, 9.42], [0.0, 7.404, 11.672], [2.125, 8.91, 11.611], [2.089, 10.29, 9.378], [8.359, 6.083, 13.721], [0.0, 7.543, 15.697], [2.108, 8.861, 15.648], [2.192, 10.432, 13.76], [4.18, 11.861, 9.445], [4.18, 1.459, 11.675], [6.233, 3.109, 11.612], [6.158, 4.614, 9.455], [4.18, 11.89, 13.709], [4.18, 1.439, 15.725], [6.255, 2.999, 15.654], [6.27, 4.732, 13.701], [4.18, 6.052, 9.411], [4.18, 7.297, 11.537], [6.235, 8.91, 11.611], [6.271, 10.29, 9.378], [4.18, 6.074, 13.673], [4.18, 7.502, 15.677], [6.252, 8.861, 15.648], [6.167, 10.432, 13.76], [0.0, -0.115, 17.838], [0.0, 1.364, 19.939], [2.09, 2.859, 19.922], [2.096, 4.457, 17.907], [-0.0, -0.08, 22.044], [0.0, 1.397, 24.133], [2.091, 2.876, 24.119], [2.091, 4.337, 22.018], [-0.0, -0.086, 26.22], [-0.0, 1.381, 28.319], [2.09, 2.866, 28.292], [2.091, 4.355, 26.209], [-0.0, -0.101, 30.414], [-0.0, 1.456, 32.464], [2.107, 2.928, 32.498], [2.091, 4.353, 30.369], [0.0, 5.958, 17.773], [0.0, 7.316, 19.952], [2.09, 8.771, 19.92], [2.095, 10.178, 17.748], [0.0, 5.819, 22.026], [-0.0, 7.307, 24.112], [2.092, 8.787, 24.103], [2.091, 10.266, 22.003], [-0.0, 5.835, 26.209], [-0.0, 7.31, 28.303], [2.092, 8.784, 28.298], [2.092, 10.257, 26.202], [-0.0, 5.817, 30.386], [-0.0, 7.319, 32.47], [2.098, 8.792, 32.515], [2.095, 10.242, 30.399], [4.18, -0.099, 17.781], [4.18, 1.363, 19.898], [6.27, 2.859, 19.922], [6.263, 4.457, 17.907], [4.18, -0.076, 22.018], [4.18, 1.393, 24.116], [6.268, 2.876, 24.119], [6.269, 4.337, 22.018], [4.18, -0.082, 26.211], [4.18, 1.384, 28.314], [6.269, 2.866, 28.292], [6.268, 4.355, 26.209], [4.18, -0.1, 30.408], [4.18, 1.415, 32.484], [6.253, 2.928, 32.499], [6.269, 4.353, 30.369], [4.18, 5.96, 17.782], [4.18, 7.319, 19.96], [6.269, 8.771, 19.92], [6.265, 10.178, 17.748], [4.18, 5.821, 22.035], [4.18, 7.303, 24.13], [6.268, 8.787, 24.103], [6.268, 10.266, 22.003], [4.18, 5.839, 26.238], [4.18, 7.302, 28.353], [6.268, 8.784, 28.298], [6.268, 10.257, 26.202], [4.18, 5.815, 30.45], [4.18, 7.249, 32.624], [6.261, 8.792, 32.515], [6.265, 10.242, 30.399]]}, "run_times": ["r²SCAN+rVV10 relaxation of a strained layer in VASP, 2 runs (4 to 32 atoms): 114 to 1,432 s each on 16 vCPUs (AMD EPYC).", "r²SCAN and HSE06 levels of a strained layer in VASP, 2 runs (4 to 32 atoms): 87 to 1,894 s each on 16 vCPUs (AMD EPYC).", "r²SCAN levels of a strained layer, without and with spin–orbit coupling, in VASP, 2 runs (4 to 32 atoms): 48 to 430 s each on 16 vCPUs (AMD EPYC).", "r²SCAN relaxation of the superlattice in VASP (128 atoms): 1,998 s on 60 vCPUs (AMD EPYC)."]}